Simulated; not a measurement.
{"formula": "InGa4Sb5", "space_group": "R3m", "property": "relaxed structure and formation energy", "method": {"name": "r²SCAN+rVV10", "program": "dft", "known_error": "On compounds with a large volume per atom in our tests, it missed measured formation enthalpies by 0.06 eV per atom and volumes by 1.7% on average. Its competing phases and elements may have used one too. Put on one zero, their energies agreed within 0.13 meV per atom in nine of ten, but about one magnetic run in fifty ended in another state."}, "notes": ["A learned potential took the relaxation's first steps, and DFT finished it. No distortion of lower symmetry was looked for, except any that an order of spins or orbitals brings, so the crystal may be unstable against one.", "The values with spin–orbit coupling rest on a further run, with no atom moved. All the others leave it out.", "The hull is built from a list of measured and predicted phases of these elements, in the same method. Most of those were relaxed by a learned potential and then loosely by DFT, which in a few left the potential's cell as it was.", "A label such as Ga1 counts that element's sites, in the structure's order.", "The formation energy is relative to fcc In, α-Ga and rhombohedral Sb.", "Our list of phases has no other structure of this formula, so none was compared.", "The relaxed crystal is itself among the listed phases, one from the Materials Project.", "With spin–orbit coupling a gap in r²SCAN+rVV10 is usually too narrow, so it needn't be nearer the real one than the gap without."], "caution": "Some of these results are doubtful; see the notes after them.", "structure": {"cell": {"a": 4.373, "c": 53.734}, "sites": [["In", "3a", 0, 0, 0], ["Ga", "3a", 0, 0, 0.1988], ["Ga", "3a", 0, 0, 0.4017], ["Ga", "3a", 0, 0, 0.5973], ["Ga", "3a", 0, 0, 0.8002], ["Sb", "3a", 0, 0, 0.0523], ["Sb", "3a", 0, 0, 0.248], ["Sb", "3a", 0, 0, 0.4509], ["Sb", "3a", 0, 0, 0.6463], ["Sb", "3a", 0, 0, 0.8495]], "relaxed_in": "r²SCAN+rVV10", "before_relaxation": {"source": "a calculated one from the Materials Project", "space_group": "R3m", "cell": {"a": 4.478, "c": 54.542}, "sites": [["In", "3a", 0, 0, 0], ["Ga", "3a", 0, 0, 0.1993], ["Ga", "3a", 0, 0, 0.4007], ["Ga", "3a", 0, 0, 0.598], ["Ga", "3a", 0, 0, 0.7997], ["Sb", "3a", 0, 0, 0.052], ["Sb", "3a", 0, 0, 0.2489], ["Sb", "3a", 0, 0, 0.4501], ["Sb", "3a", 0, 0, 0.647], ["Sb", "3a", 0, 0, 0.8495]]}}, "values": {"formation_energy_eV_per_atom": -0.191, "energy_above_hull_meV_per_atom": 15, "cohesive_energy_eV_per_atom": 3.07, "band_gap_eV": 0.13, "gap_is_direct": true, "least_direct_gap_eV": 0.13, "density_g_per_cm3": 5.61, "volume_Å3_per_atom": 29.66, "magnetic_order": "none", "formation_energy_with_spin_orbit_eV_per_atom": -0.191, "band_gap_with_spin_orbit_eV": 0.0, "dimensions_of_bonding": 3, "is_polar": true, "nearest_neighbours_Å": {"Ga–Sb": 2.64, "In–Sb": 2.75}, "neighbours": {"In": "4 Sb (3 at 2.75 and 1 at 2.81 Å) [tetrahedron, angles 105 to 113°]", "Ga1, Ga2, Ga3 and Ga4": "4 Sb at 2.64 to 2.67 Å [tetrahedron]", "Sb1": "3 Ga at 2.67 Å and 1 In at 2.81 Å", "Sb2, Sb3 and Sb5": "4 Ga at 2.65 to 2.67 Å [tetrahedron]", "Sb4": "1 Ga at 2.64 Å and 3 In at 2.75 Å"}, "lowest_mixture_of_other_formulas": [{"formula": "GaSb", "space_group": "F-43m", "share_of_atoms": 0.8, "formation_energy_eV_per_atom": -0.206, "structure_is_from": "the Materials Project"}, {"formula": "InSb", "space_group": "F-43m", "share_of_atoms": 0.2, "formation_energy_eV_per_atom": -0.201, "structure_is_from": "the Materials Project"}], "energy_above_that_mixture_meV_per_atom": 15}, "notes_on_the_results": {"notes": ["With a gap as narrow as this crystal's, r²SCAN+rVV10 can put the wrong valley lowest, as it does in Ge.", "No moments survive from a start with parallel spins.", "The band gap is direct, at Γ.", "With spin–orbit coupling it has no gap, as the valence and conduction bands touch.", "In r²SCAN+rVV10, a gap as narrow as this crystal's is often half the real one, or less."]}, "run_times": {"relaxation_and_ground_state": ["The learned potential PET-MAD, first guess at the structure, which DFT may not use (10 atoms): 10 s on 4 vCPUs (AMD EPYC).", "r²SCAN+rVV10 single point, 5 runs (10 atoms): from 7 s (49 k-points, light settings) to 13 s (169 k-points) on 4 vCPUs (AMD EPYC), summing to 52 s.", "r²SCAN+rVV10 relaxation (10 atoms, 169 k-points, 5 steps): 14 s on 16 vCPUs (AMD EPYC).", "r²SCAN+rVV10 single point with band energies (10 atoms, 100 k-points, bands at 55 k-points): 11 s on 16 vCPUs (AMD EPYC).", "r²SCAN+rVV10 single point with band energies, 2 runs (10 atoms, 100 k-points): 11 s (bands at 3 k-points) and 13 s (bands at 19 k-points) on 4 vCPUs (AMD EPYC).", "r²SCAN+rVV10+SOC single point with band energies, 2 runs (10 atoms, 49 k-points): 14 s (bands at 9 k-points) and 42 s (with a search for the band edges over many further k-points) on 16 vCPUs (AMD EPYC).", "Together these used 27 vCPU-minutes."]}}